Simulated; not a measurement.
{"formula": "Bi2Te3", "space_group": "R-3m", "property": "point defect", "of": {"defect": "Pb on Bi's site"}, "method": {"name": "r²SCAN+rVV10 supercell at one k-point, searched from several starting structures in PBEsol, corrected for its size, and set against HSE06's band edges, with the energies of the states that are stable or nearly so from a larger supercell of 95 atoms", "program": "VASP 6.6.1, with our DFT code for the band edges and the permittivity, and pydefect 0.10.1 for the correction", "known_error": "Twenty-four acceptors' levels were 0.26 eV from measured ones on average, and mostly too deep; formation energies were 0.5 eV off for Schottky and Frenkel pairs, nearly all in halides, and a like calculation of neutral oxygen vacancies was 0.8 eV off; those tests had no larger supercell, with which 21 acceptors' error fell from 0.22 to 0.16 eV."}, "notes": ["Charges from +1 to −1 were calculated, in a supercell of 50 atoms whose images lie 11.6 Å apart. There, at one mean-value k-point, away from Γ, VASP relaxed twelve defect structures with PBEsol, and then, with r²SCAN+rVV10, the best at each charge that the defect held. A relaxation stops, often at its first step in the second functional, once it is predicted to gain under 4 meV more in the first or 8 meV in the second, and that gain is counted. One that runs out of steps may have up to 50 meV left. The size correction (after Kumagai and Oba) uses a static permittivity of 23 to 101 by axis.", "Spin–orbit coupling is left out, and could move a level in the 6p shell of Pb by half an eV or more, though hardly one in its 6s shell.", "Only the nearest neighbours are listed, so longer bonds may be left out.", "The remaining notes are on the crystal's structure and ground state.", "The ground state's two gaps alone don't show whether spin–orbit coupling has inverted the bands.", "Without spin–orbit coupling, the gap in r²SCAN+rVV10 of a compound of Pb, Bi or Po can be far wider than the real one, as it is in PbTe and Bi₂Te₃.", "With spin–orbit coupling a gap in r²SCAN+rVV10 is usually too narrow, unless the bands are inverted, so it needn't be nearer the real one than the gap without."], "caution": "The crystal's structure or ground state is in some doubt; see the notes after the results.", "values": {"host_band_gap_eV": 0.85, "stable_charges": [0, -1], "transition_levels": [{"charges": "0/-1", "above_valence_band_eV": 0.0, "below_conduction_band_eV": 0.85, "kind": "shallow acceptor"}], "formation_energy_with_fermi_level_at_valence_band_top_eV": {"0": 0.49, "-1": 0.49}, "formation_energy_with_fermi_level_in_mid_gap_eV": 0.07, "growth_for_these_energies": {"favours_the_defect": "most", "chemical_potentials_from_elements_at_0_K_eV": {"Pb": -0.98, "Bi": -0.68}, "in_equilibrium_with": ["elemental Te", "solid PbBi₂Te₄ from the Materials Project"]}}, "structure": {"cell": {"a": 4.393, "c": 31.468}, "sites": [["Bi", "6c", 0, 0, 0.3982], ["Te", "3a", 0, 0, 0], ["Te", "6c", 0, 0, 0.2141]], "relaxed_in": "r²SCAN+rVV10", "starting_structure": "a measured one from the Crystallography Open Database"}, "ground_state": {"method": "r²SCAN+rVV10", "program": "our DFT code", "energy_above_hull_meV_per_atom": 0, "magnetic_order": "none"}, "notes_on_the_results": {"notes": ["Aligned by the mean electrostatic potential, HSE06's valence-band top lies 0.15 eV below r²SCAN+rVV10's, and its conduction-band bottom 0.02 eV above r²SCAN+rVV10's, whose gap is 0.68 eV with the supercell's settings. These values leave out spin–orbit coupling, which narrows the ground state's gap by 0.63 eV. Unless it is said below, a deep level stays put while those edges move, so its depth changes by that edge's shift.", "With r²SCAN+rVV10, VASP also relaxed the states that are stable or nearly so in a larger supercell, of 95 atoms whose images lie 15.2 Å apart, and corrected them likewise. That changed their energies by +0.02 eV at −1. The results include those changes, while the structures and any other state's energy are the first cell's. Counting from the valence-band top, the first cell alone gave (0/−1) shallow, under 0.01 eV from the valence-band top by a hydrogen-like model.", "The level (0/−1) is shallow: no deeper state of its hole was found by a search that began in PBEsol, and a hydrogen-like model with a calculated band mass of 0.23 free-electron masses binds it by under 0.01 eV.", "At a charge of −1, it has 6 Te at 3.12 to 3.32 Å, where Bi had 6 Te at 3.06 to 3.26 Å.", "With the Fermi level less than 0.36 eV below the conduction-band bottom its energy is below zero, so it would form until it had pushed the Fermi level back.", "The remaining notes are on the crystal's structure and ground state.", "Learned potentials relaxed some other structures of this formula and put them higher, and DFT didn't calculate them, so one may still be lower."]}, "run_times": {"this_property": ["Our DFT code, r²SCAN single point, 2 runs (5 atoms): 4 s (64 k-points) and 5 s (338 k-points) on 4 vCPUs (AMD EPYC).", "Our DFT code, r²SCAN single point with band energies, 3 runs (5 atoms): from 5 s (144 k-points, bands at 23 k-points) to 10 s (144 k-points, bands at 94 k-points) on 4 vCPUs (AMD EPYC), summing to 21 s.", "Our DFT code, HSE06 single point with band energies (5 atoms, 100 k-points, bands at 6 k-points): 66 s on 16 vCPUs (AMD EPYC).", "Our DFT code, r²SCAN DFPT Γ-point phonons, permittivity and Born charges with their ground state (5 atoms, 338 k-points, 3,136-point k-mesh for the density and further k-points of its own for the field's response): 84 s on 16 vCPUs (AMD EPYC).", "pydefect, finite-size charge corrections, 12 runs: 2 to 3 s each on 4 vCPUs (AMD EPYC), summing to 30 s.", "Its runs, timed or not, include those on the perfect crystal, and any on an element, but not those behind its hull of competing phases."]}}